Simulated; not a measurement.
{"formula": "CsBaScBr6", "space_group": "P-31c", "property": "effective masses", "method": {"name": "r²SCAN+rVV10 without spin–orbit coupling or phonons, as the bare bands' conductivity masses, averaged over each edge's carriers at 300 K", "program": "The DFT code and BoltzTraP2 26.3.1"}, "notes": ["A carrier's mass is the harmonic mean over directions.", "The distance to the next band is the least at one k-point, among the states within 0.1 eV of the edge.", "A density-of-states mass gives the effective density of states at 300 K, and can lie under the conductivity mass where a band isn't parabolic.", "The remaining notes are on the crystal's structure and ground state.", "The gap of a halide in r²SCAN+rVV10 is typically 25 to 35% too narrow, by our tests."], "caution": "Some of these results are doubtful; see the notes after them.", "values": {"electron_mass_mₑ": 33, "electron_masses_by_direction_mₑ": {"in the ab plane": 44, "along c": 21}, "electron_density_of_states_mass_mₑ": 23, "effective_density_of_conduction_states_at_300_K_per_cm3": 2.7e+21, "conduction_bottom_at": "Γ", "distance_to_the_next_conduction_band_eV": 0.0, "hole_mass_mₑ": 10, "hole_masses_by_direction_mₑ": {"in the ab plane": 16, "along c": 5.8}, "hole_density_of_states_mass_mₑ": 19, "effective_density_of_valence_states_at_300_K_per_cm3": 2.1e+21, "valence_top_at": "Γ", "distance_to_the_next_valence_band_eV": 0.0}, "structure": {"cell": {"a": 7.881, "c": 13.711}, "sites": [["Cs", "2b", 0, 0, 0], ["Ba", "2c", "1/3", "2/3", 0.25], ["Sc", "2d", "2/3", "1/3", 0.25], ["Br", "12i", 0.0517, 0.4042, 0.6355]], "relaxed_in": "r²SCAN+rVV10", "starting_structure": "a calculated one from the Alexandria database"}, "ground_state": {"method": "r²SCAN+rVV10", "program": "dft", "energy_above_hull_meV_per_atom": 100, "magnetic_order": "none"}, "notes_on_the_results": {"on_the_method": {"known_error": "We have no test on bands as narrow as its electrons' and holes', whose masses depend strongly on the functional, and whose real carriers often hop as small polarons."}}, "run_times": {"this_property": ["r²SCAN+rVV10 single point with band energies, 6 runs (18 atoms, 18 k-points): from 9 s (bands at 12 k-points) to 85 s (bands at 320 k-points) on 16 vCPUs (Intel Xeon), summing to 3.5 min.", "BoltzTraP2, band interpolation and Boltzmann transport (18 atoms, 19 bands, 348 irreducible k-points): 9 s on 4 vCPUs (AMD EPYC).", "Together these used 56 vCPU-minutes."]}}